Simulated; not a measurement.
{"formula": "LaY2Sb3", "space_group": "P-3m1", "property": "band gap", "method": {"name": "HSE06, without phonons or spin–orbit coupling, but for the values that name the coupling", "program": "dft", "known_error": "In our tests HSE06 closed several narrow gaps, of up to 0.3 eV, and an optical one of 0.75 eV. A zero can also be false where the real crystal has a lower symmetry."}, "values": {"band_gap_eV": 0.0, "band_gap_with_spin_orbit_eV": 0.0}, "structure": {"cell": {"a": 4.455, "c": 10.909}, "sites": [["La", "1a", 0, 0, 0], ["Y", "2d", "1/3", "2/3", 0.3393], ["Sb", "1b", 0, 0, 0.5], ["Sb", "2d", "1/3", "2/3", 0.8213]], "relaxed_in": "r²SCAN+rVV10", "starting_structure": "a calculated one from the Open Quantum Materials Database"}, "ground_state": {"method": "r²SCAN+rVV10", "program": "dft", "energy_above_hull_meV_per_atom": 7, "band_gap_eV": 0.0, "band_gap_with_spin_orbit_eV": 0.0, "magnetic_order": "none"}, "notes_on_the_results": {"notes": ["The valence and conduction bands overlap, by at least 0.69 eV.", "When HSE06 is made self-consistent with spin–orbit coupling, any gap is still under 0.05 eV."]}, "run_times": {"this_property": ["HSE06 single point with band energies (6 atoms, 72 k-points, bands at 1 k-point): 16 s on 16 vCPUs (AMD EPYC).", "HSE06+SOC single point (6 atoms, 72 k-points): 2.0 min on 16 vCPUs (AMD EPYC).", "Together these used 36 vCPU-minutes."]}}